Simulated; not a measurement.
{"series": "MoOF3* → MoOF2* + F* on Mo(110)", "what_changes": "the layer that covers the face", "about": "These values are gathered from the members' own records, and the series may have further members that aren't given here. A pair of members is compared in the methods that have both. The methods disagree on it if two put it in opposite orders, each by more than any stated margin, and it's otherwise too close to tell if one is within that margin. Signs are counted likewise. A percentage is null where the mean size is within the margin. Agreement between methods doesn't show that they're right.", "quantities": [{"quantity": "the top above the reactants, in eV", "methods_and_checks": ["Plane-wave PAW DFT. rev-vdW-DF2 made the structures and vibrations, from starts that learned potentials proposed, and r²SCAN+rVV10, optB88-vdW and RPBE are single points on those structures. optB88-vdW is close kin to rev-vdW-DF2, so their agreement shows little. RPBE has no dispersion, so it binds large fragments too weakly, to the slab and to each other. A star marks what is adsorbed. Energies are electronic, with no zero-point energy unless they say so. PET-MAD ran with D3 dispersion. A covered cell keeps its whole layer, and no barrier to getting through that is counted. Against 15 barriers of small molecules on Ru, Rh, Ir and NiAl, derived from measurements (three are those of functionals that match molecular beams, one of them RPBE), the mean absolute error was 0.41 eV (46% of the mean size) in rev-vdW-DF2, 0.50 (55%) in r²SCAN+rVV10, 0.35 (39%) in optB88-vdW and 0.16 (18%) in RPBE. On average rev-vdW-DF2 put the 7 from the gas 0.56 eV (77%) too low, the 5 splittings on the surface 0.29 eV (31%) too low and the 3 recombinations 0.28 eV (22%) too high. In rev-vdW-DF2, 29 differences between them of over 0.2 eV (0.87 on average) were 58% off, and 86% had the right sign. So rev-vdW-DF2 missed our pass mark (0.2 eV and 25%, with differences under 50% off and 85% right in sign). RPBE met it. Trends between faces are barely tested. No measured case had a halogen, a precursor or a large ligand, or was on Mo or a silicide. That check is of clean faces. Among spectators only two values were checked, water's binding among O on Ru and CO's barrier to burning among O on Rh (with 0.44 of a layer, against the measured 0.5), and the mean absolute error was 0.18 eV (20% of the mean size) in rev-vdW-DF2, 0.33 (37%) in r²SCAN+rVV10, 0.18 (21%) in optB88-vdW and 0.27 (30%) in RPBE. These are too few for a pass."], "members": [{"member": "none", "rev-vdW-DF2": 0.44, "r²SCAN+rVV10": 0.38, "optB88-vdW": 0.41, "RPBE": 0.64}, {"member": "O*, 12 in the cell, or 10.7 a nm²", "note": "Its own record lists doubts. ", "rev-vdW-DF2": 0.78, "r²SCAN+rVV10": 0.79, "optB88-vdW": 0.72, "RPBE": 0.95}], "agreement": {"margin": 0.05, "all methods but RPBE": {"on_each_member's_sign": {"agree": 2, "disagree": 0}, "on_each_pair's_order": {"agree": 1, "disagree": 0}}, "all methods": {"on_each_member's_sign": {"agree": 2, "disagree": 0}, "on_each_pair's_order": {"agree": 1, "disagree": 0}}, "r²SCAN+rVV10 against rev-vdW-DF2": {"on_each_member's_sign": {"agree": 2, "disagree": 0}, "on_each_pair's_order": {"agree": 1, "disagree": 0}, "mean_difference": -0.025, "mean_absolute_difference_as_percent_of_the_mean_size": 5.7, "mean_absolute_difference_in_changes_between_members_as_percent_of_their_mean_size": 20.6}, "optB88-vdW against rev-vdW-DF2": {"on_each_member's_sign": {"agree": 2, "disagree": 0}, "on_each_pair's_order": {"agree": 1, "disagree": 0}, "mean_difference": -0.045, "mean_absolute_difference_as_percent_of_the_mean_size": 7.4, "mean_absolute_difference_in_changes_between_members_as_percent_of_their_mean_size": 8.8}, "RPBE against rev-vdW-DF2": {"on_each_member's_sign": {"agree": 2, "disagree": 0}, "on_each_pair's_order": {"agree": 1, "disagree": 0}, "mean_difference": 0.185, "mean_absolute_difference_as_percent_of_the_mean_size": 30.3, "mean_absolute_difference_in_changes_between_members_as_percent_of_their_mean_size": 8.8}}}]}